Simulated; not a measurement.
{"formula": "La8Sb3Te4S", "space_group": "R-3m", "property": "plasma frequency and Fermi velocity", "method": {"name": "r²SCAN+rVV10", "program": "The DFT code and BoltzTraP2 26.3.1", "known_error": "In our tests on 28 metals, its plasma frequencies missed the measured ones by 13% in the median and were mostly too high, most of all in the magnets Fe and FeSn, at 1.7 and 2.6 times the measured."}, "notes": ["BoltzTraP2 interpolated the bands from 6181 irreducible k-points. The sums over the Fermi surface are at 300 K, without spin–orbit coupling. The plasma frequency is Drude's, unscreened. All electrons are taken to have one mean free path λ, which isn't calculated. Correlations that make electrons heavier are left out."], "structure": {"cell": {"a": 9.056, "c": 22.383}, "sites": [["La", "6c", 0, 0, 0.2476], ["La", "18h", 0.1605, 0.8395, 0.5778], ["Sb", "9d", 0.5, 0, 0.5], ["Te", "3a", 0, 0, 0], ["Te", "9e", 0.5, 0, 0], ["S", "3b", 0, 0, 0.5]], "relaxed_in": "r²SCAN+rVV10", "starting_structure": "a calculated one from the Alexandria database"}, "values": {"plasma_frequency_eV": 2.92, "rms_fermi_velocity_1e5_m_per_s": 4.64, "resistivity_times_mean_free_path_1e-16_ohm_m2": 28.6, "lowest_plasma_frequency_eV": 2.8, "highest_plasma_frequency_eV": 2.97, "resistivity_times_mean_free_path_along_best_axis_1e-16_ohm_m2": 27.6, "resistivity_times_mean_free_path_along_worst_axis_1e-16_ohm_m2": 30.8}, "ground_state": {"method": "r²SCAN+rVV10", "program": "dft", "energy_above_hull_meV_per_atom": 27, "magnetic_order": "none"}, "notes_on_the_results": {"notes": ["The plasma frequency is 2.97 eV in the ab plane and 2.80 along c, with a root mean square of 2.92. On their own k-mesh, these sums have 0.50 states per eV and atom at the Fermi level.", "The resistivity times λ is 27.6 × 10⁻¹⁶ Ω m² in the ab plane and 30.8 along c, with a harmonic mean of 28.6."]}, "run_times": {"this_property": ["r²SCAN+rVV10 single point with band energies, 18 runs (16 atoms, 108 k-points): from 14 s (bands at 19 k-points) to 5.3 min (bands at 1,127 k-points) on 16 vCPUs, summing to 42 min.", "BoltzTraP2, band interpolation and Boltzmann transport, 6 runs (16 atoms): from 2 s (6 bands, 19 irreducible k-points) to 31 s (7 bands, 2,255 irreducible k-points) on 4 vCPUs (AMD EPYC), summing to 49 s.", "BoltzTraP2, band interpolation and Boltzmann transport (16 atoms, 7 bands, 6,181 irreducible k-points): 2.6 min on 32 vCPUs (AMD EPYC).", "Together these used 13 vCPU-hours."]}}